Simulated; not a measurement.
{"formula": "Ni2Ge", "space_group": "Pnma", "property": "dilute substitutional solute", "of": {"solute": "Ga"}, "method": {"name": "r²SCAN supercell, relaxed in a fixed cell and corrected for its strain", "program": "dft", "known_error": "In pure non-magnetic metals, plain r²SCAN missed 22 measured heats of solution by 0.13 eV on average and up to 0.5, 32 changes of volume by 0.6 Å³ and up to 3.8, with transition metals' the worst, and 18 bindings with a vacancy by 0.07 eV and up to 0.2, and all three heats at saturation were 0.3 to 0.7 eV too high; no compound was checked."}, "notes": ["One atom of Ga took the place of one of Ge or Ni in a supercell of 72 atoms that repeats every 9.6 Å, and the atoms were relaxed in the fixed cell. Each of three unlike sites was calculated.", "An element's sites are numbered in the order in which the structure lists them."], "structure": {"cell": {"a": 5.096, "b": 3.788, "c": 7.183}, "sites": [["Ni", "4c", 0.0437, 0.25, 0.2072], ["Ni", "4c", 0.171, 0.25, 0.5604], ["Ge", "4c", 0.2124, 0.25, 0.8867]], "relaxed_in": "r²SCAN", "starting_structure": "a calculated one from the Materials Project"}, "values": {"replaces": "Ge", "heat_of_solution_from_its_element_eV": -0.73, "chemical_potential_of_the_replaced_atom_for_that_heat_from_its_element_eV": -0.4, "heat_of_solution_at_saturation_eV": -0.07, "change_of_volume_Å3_per_solute_atom": -0.5}, "ground_state": {"method": "r²SCAN", "program": "dft", "energy_above_hull_meV_per_atom": 3, "magnetic_order": "none"}, "notes_on_the_results": {"notes": ["Its heat of solution on Ge is −0.73 eV, counted from α-Ga (space group Cmce), so dissolving it gives off heat. That is for the growth of the host that favours the solute most, with a chemical potential, counted from the element at 0 K, of −0.40 eV for Ge, in equilibrium with solid Ni₅Ge₃ from the Materials Project and solid Ni₃Ge from the Materials Project. The heat would be 1.04 eV on Ni1 and 1.29 eV on Ni2, in the growth that favours each. At saturation the heat on Ge is −0.07 eV, with chemical potentials, counted from the elements at 0 K, of −0.65 eV for Ga and −0.40 eV for Ge, in equilibrium with solid Ni₅Ge₃ from the Materials Project, solid Ni₃Ge from the Materials Project and solid Ni₄GaGe (structure by analogy). That heat depends on how stable solid Ni₄GaGe really is, for which only a predicted structure was used. With little or no cost even then, it may dissolve far beyond the dilute limit, or form a compound that isn't listed.", "With the Ga on Ge, relaxing moves the nearest atoms: 10 Ni by 0.02 Å outwards on average. The Ga ends 0.04 Å off the site, and as nearest neighbours has 10 Ni at 2.37 to 2.73 Å. By the cell's stress and the host's bulk modulus, each atom of Ga would shrink the crystal by 0.5 Å³, or 4% of a mean atom's volume. This state has no moments, and no run started with one on the solute.", "On Ni1 the Ga would change the volume by +5.8 Å³, and has 8 Ni at 2.45 to 2.77 Å and 5 Ge at 2.59 to 2.80 Å. On Ni2 it would change the volume by +6.4 Å³, and has 5 Ge at 2.53 to 2.98 Å and 8 Ni at 2.54 to 2.72 Å.", "No site between the atoms was calculated. Each cell was relaxed again after the Ga had been pushed 0.3 Å off its place, so that no symmetry could hold it. That gained no more than 0.02 eV. A lower form may still have been missed. Zero-point motion and the entropy of vibrations are left out."]}, "run_times": {"this_property": ["Choice of a supercell: 3 s on 16 vCPUs (AMD EPYC).", "r²SCAN single point (12 atoms, 1,080 k-points): 70 s on 16 vCPUs (AMD EPYC).", "r²SCAN single point, 8 runs: from 55 s (12 atoms, 1,080 k-points) to 7.6 min (72 atoms, 180 k-points) on 16 vCPUs, summing to 33 min.", "r²SCAN relaxation in a fixed cell, 9 runs (72 atoms, 24 k-points): from 1.9 min (4 steps) to 2.2 min (5 steps) on 16 vCPUs (AMD EPYC), summing to 18 min.", "Together these used 14 vCPU-hours.", "Its runs, timed or not, include those on the perfect crystal, but not any shared ones behind its elements' energies and its competing phases."]}}